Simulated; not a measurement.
{"film": "amorphous In–Ga oxide (In:Ga = 1:5)", "defect": "an oxygen vacancy", "method": "Plane-wave PAW DFT in VASP 6.6.1, with the potentials In_d, Ga_d_GW, Zn, O and H, at 450 eV, in a periodic amorphous cell of about 72 metal atoms, made self-consistent at the one k-point (¼, ¼, ¼). Each run begins with a rough one in PBEsol, which in a charged cell gives a BRMIX warning, as it starts from neutral atoms. Every run is a single point at a structure that r²SCAN relaxed in our DFT code, in a cell that a learned potential had quenched. A defect's structure is a minimum from a search about one site. It needn't be the lowest there, nor its charge the stable one. The cell has one defect for about 100 O, and a uniform background cancels any charge. Its O are matched to the perfect film's by the least movement, which also names any vacant site, and a distance from the defect is from the nearest of that site and its H. r²SCAN and LAK are meta-GGAs, and HSE06 is a screened hybrid. A shift is a core electron's binding energy, as XPS sees it, less its element's mean in the perfect cell. An initial-state shift has no hole, and is that of the depth of r²SCAN's 1s level, for the metals too. A shift with the hole comes from the cost in total energy of taking an electron from one atom's O 1s, In 3d, Ga 2p or Zn 2p shell and out of the cell, while the valence electrons relax, without spin, and the atoms and the other core electrons are held. That cost less the 1s level's depth is set against its mean over eight O, or two atoms of that metal, drawn at random from the perfect cell, and the difference is added to the initial-state shift. A defect's cell is aligned with the perfect one on the levels of the half of the atoms that lie furthest from the defect. The atoms described are any hydroxyl's O, the nearest metal to any H on metal and, where electrons are trapped, the nearby metal or pair of metals whose spheres gain most s electrons in r²SCAN. Beside an H, those must also match the metals that hold the electrons in our DFT code. If that leaves no O or no metal, the most changed one is added, which is that within 4 Å whose 1s level the defect moves most, up or down. In, Ga and Zn count as bonded to O within 2.65, 2.35 and 2.5 Å, and to H within 2.45, 2.2 and 2.25, and H to O within 1.3.", "film's_making": "The film is modelled by 8 cubic, periodic and stoichiometric cells of 180 atoms, with no surface and no hydrogen of their own. A learned potential cooled each from a melt, at 10 K/ps from 1,900 to 700 K, at no pressure. r²SCAN relaxed the cells to zero pressure, though a cube keeps a shear stress of about 1 GPa, and aged them: it put a vacancy (neutral, and +2) or a proton at each O, or a hydride beside each metal atom, relaxed, undid that and relaxed again, and kept any form that was over 0.04 eV lower with no O–O or metal–metal bond. A wider search can still find lower ones. A sputtered or ALD film isn't made so, and its structure may differ.", "known_errors": "An initial-state shift can have the wrong sign beside a defect: in our first 450 or so defects, r²SCAN's hole added 0.4 to 1.0 eV at a hydroxyl, and took 0.3 to 1.0 eV from a metal with trapped electrons, 0.2 ± 0.1 from a hydride's metal and 0.1 ± 0.2 from an O beside a vacancy. Beside a charged defect that was alone, with no free carriers, the shifts would be roughly 0.2 eV higher for each positive charge and lower for each negative one, which can be 100% of them, and that isn't added. The few drawn atoms leave the zero of the shifts with a hole unsure by about 0.04 eV, or 8% of a shift of 0.5 eV. In five defects' cells, a cutoff of 600 eV or four k-points moved r²SCAN's shifts by at most 0.01 eV, or 2% of their mean size. Between gases, such shifts were within about 5% of those of PySCF with all electrons, though each metal had only two or three gases. No larger cell was tried, and no second code has repeated a film.", "lab_check": "Against hydroxyls' measured O 1s shifts in eight crystalline hydroxides and oxyhydroxides, r²SCAN's were 14% (0.16 eV) off on average, mostly too small, which passes our bar of 25%. LAK's and HSE06's were 12% off. In amorphous InGaZnO₄, ZnGa₂O₄ and ZnAl₂O₄, seven separations of O 1s from a metal's line, less the same in that metal's own oxide, were 92% (0.23 eV) off in r²SCAN, which misses that bar, though the sources themselves scatter by 0.1 to 0.3 eV. The shifts of metal–metal bonds in GaSe and InSe had the right sign and were 33% too small, but are too few for a test. No shift at a vacancy or a hydride was checked.", "series": "XPS shifts: oxygen vacancies in amorphous In–Ga oxide (In:Ga = 1:5)", "cell": {"name": "cell 2, site 84", "atoms_with_no_defect": "In12 Ga60 O108", "side_Å": 12.98, "film's_density_g/cm³": 5.5}, "charge": "+2", "metals_about_the_vacant_site_in_the_perfect_film": "In2Ga2", "atoms_within_4_Å_of_the_defect_or_described_below,_by_their_numbers_in_this_cell,_xyz_in_Å": "the vacant site: 0.00 0.00 0.00; Ga 24: 1.61 -1.10 0.47; In 6: -0.88 1.18 1.84; O 83: 0.40 -2.34 0.80; O 134: 2.38 0.57 0.60; O 172: -2.00 1.62 0.13; O 73: 0.74 0.03 2.62; O 177: 1.98 -1.51 -1.41; O 121: 0.62 0.74 -2.82; In 1: 1.82 2.35 -0.45; O 105: 0.88 2.54 1.48; Ga 58: 0.82 -1.11 -2.83; O 155: -2.79 -1.45 -0.34; In 0: -1.22 2.02 -2.24; O 157: -0.80 -1.95 -2.65; Ga 22: -1.78 -2.60 -1.25; O 148: -2.59 0.50 -2.39; O 152: 0.34 3.20 -1.64; Ga 16: 2.14 1.50 2.64; O 80: -2.45 0.19 2.85; O 153: 3.28 -1.91 0.84; In 10: -3.87 0.34 -0.72", "about_this_form": ["The film doesn't go back once this defect is undone, so its changes include a lasting rearrangement."], "atoms": [{"line": "O 1s of atom 177", "is": "the most changed O within 4 Å", "neighbours_(and_how_many_O_each_metal_has)": "Ga at 1.87 Å (5 O), Ga at 1.88 Å (4 O), Ga at 1.96 Å (4 O)", "from_the_defect_Å": 2.87, "in_the_perfect_film": "Ga at 1.81 Å (5 O), Ga at 1.84 Å (4 O), Ga at 2.31 Å (6 O)", "moved_from_there_Å": 0.13, "initial-state_shift_in_r²SCAN_eV": 0.26, "of_which_the_change_from_the_perfect_film_eV": 0.76, "shift_with_the_hole_eV": {"r²SCAN": 0.29, "LAK": 0.32, "HSE06": 0.31}}, {"line": "In 3d of atom 1", "is": "the most changed metal within 4 Å", "neighbours": "O at 2.07, 2.08, 2.13, 2.15 and 2.15 Å; nearest metal Ga at 2.93 Å", "from_the_defect_Å": 3.0, "in_the_perfect_film": "O at 2.09, 2.10, 2.11, 2.17, 2.25 and 2.39 Å; nearest metal Ga at 2.92 Å", "moved_from_there_Å": 0.96, "initial-state_shift_in_r²SCAN_eV": 0.37, "of_which_the_change_from_the_perfect_film_eV": 0.5, "shift_with_the_hole_eV": {"r²SCAN": 0.38, "LAK": 0.38, "HSE06": 0.39}}], "other_atoms_within_4_Å": {"columns": "the atom (and its neighbours), its distance from the defect in Å, its initial-state shift in r²SCAN, and the change in that from the perfect film, in eV", "rows": ["Ga 24 (4 O, was 6 O) 2.00 0.15 0.37", "In 6 (5 O, was 6 O) 2.35 0.45 0.33", "O 83 (Ga2, was Ga3) 2.50 -0.47 -0.51", "O 134 (InGa3) 2.52 0.21 0.57", "O 172 (In3Ga) 2.57 0.46 0.55", "O 73 (InGa2, was InGa3) 2.72 0.20 0.05", "O 121 (InGa2, was In2Ga2) 2.98 0.25 0.22", "O 105 (In2Ga2) 3.06 0.51 0.33", "Ga 58 (4 O) 3.15 -0.02 0.38", "O 155 (In2Ga) 3.16 -0.27 0.38", "In 0 (6 O) 3.26 0.08 0.02", "O 157 (InGa2) 3.39 0.09 0.39", "Ga 22 (4 O, was 5 O) 3.39 -0.07 -0.04", "O 148 (In2Ga) 3.56 -0.15 0.01", "O 152 (In2Ga) 3.61 0.05 0.34", "Ga 16 (6 O) 3.71 0.05 0.12", "O 80 (InGa2) 3.77 0.15 0.14", "O 153 (Ga4) 3.89 0.32 0.31", "In 10 (6 O) 3.96 -0.21 0.11"]}, "initial-state_shifts_in_r²SCAN_of_the_cell's_107_O": {"mean_change_from_the_perfect_film_of_the_13_within_4_Å_eV": 0.27, "greatest_eV": {"here": 1.14, "at_the_same_sites_in_the_perfect_film": 1.13}, "number_over_+0.8_eV": {"here": 3, "at_the_same_sites_in_the_perfect_film": 2}}, "rough_addition_to_the_shifts_beside_the_defect_if_it_were_alone,_with_no_background_or_free_carriers,_as_a_point_charge_in_the_film's_calculated_static_permittivity_eV": 0.44, "mean_seconds_for_one_hole_on_16_vCPUs,_with_the_last_two_starting_from_r²SCAN's_orbitals": {"the start in PBEsol": 212, "r²SCAN": 338, "LAK": 460, "HSE06": 2640}, "run_times": ["r²SCAN ground state, with core levels and field gradients, in VASP, 2 runs (179 to 180 atoms): 622 to 685 s each on 16 vCPUs (AMD EPYC, Intel Xeon).", "single points with a core hole in r²SCAN, then LAK, then HSE06, in VASP, 2 runs (179 atoms): 3,274 to 4,033 s each on 16 vCPUs (AMD EPYC).", "LAK ground state, with core levels and field gradients, in VASP (179 atoms): 793 s on 16 vCPUs (AMD EPYC).", "HSE06 ground state, with core levels and field gradients, in VASP (179 atoms): 4,440 s on 16 vCPUs (AMD EPYC)."]}